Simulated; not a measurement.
{"formula": "Cu2CdSnSe3S", "space_group": "Cm", "property": "surface energy and work function", "of": {"face": "(1 1 0)", "terminations": ["half a plane of Se, with Cd at 0.64 Å beneath it as cut", "half a plane of Se, with Cu at 0.79 Å beneath it as cut"]}, "method": {"name": "r²SCAN on a slab", "program": "dft", "known_error": "In our r²SCAN tests, work functions were 0.2 eV too low on average and up to 0.7 (37 faces of 16 crystals), and five elements' mean surface energies within 21% of measurement; compounds' are untested."}, "notes": ["The surface stress is rough: in our test on one face of a metal, it went from 0.8 to 1.9 N/m with the mesh and the thickness.", "The cut leaves half of one plane on each side, and a face that ends in a whole plane can have very different values.", "The cut breaks 5.4 Cu–Se (2.43 to 2.45 Å), 4.1 Cd–Se (2.65 to 2.66 Å) and 1.4 Sn–Se (2.58 Å) bonds per nm², for the two new faces together.", "The slab's two sides differ, so its energy and stress are their means, and any pair of numbers is in the order of the terminations.", "The slab is bare and stoichiometric. A learned potential (PET-OMat) chose its cut and starting positions, from which r²SCAN relaxed it, with its middle held. A reconstruction may have been missed, and no other thickness was tried.", "The values leave out spin–orbit coupling.", "The remaining notes are on the crystal's structure and ground state.", "r²SCAN puts Cu's and Ag's filled d levels too high, so such a compound's gap is typically 0.6 to 1.1 eV too narrow, and can close."], "caution": "Some of these results are doubtful; see the notes after them.", "values": {"mean_surface_energy_J_per_m2": 0.6, "work_function_eV": [5.09, 5.49], "mean_tensile_surface_stress_averaged_over_directions_N_per_m": 0.3, "outer_atoms_move_out_from_slab_middle_A": [{"Se": 0.22}, {"Se": -0.16}]}, "structure": {"cell": {"a": 8.172, "b": 8.185, "c": 6.962, "beta": 125.59}, "sites": [["Cu", "4b", 0, 0.2357, 0], ["Cd", "2a", 0.4854, 0, 0.4789], ["Sn", "2a", 0.9977, 0, 0.4849], ["Se", "2a", 0.6104, 0, 0.2018], ["Se", "4b", 0.1355, 0.2452, 0.7686], ["S", "2a", 0.0995, 0, 0.2129]], "relaxed_in": "r²SCAN", "starting_structure": "a calculated one from the Open Quantum Materials Database", "slab": {"atoms": 48, "thickness_A": 15.5, "surface_cell": {"a": 6.96, "b": 10.77, "gamma": 101.8}}}, "ground_state": {"method": "r²SCAN", "program": "dft", "energy_above_hull_meV_per_atom": 13, "magnetic_order": "none"}, "notes_on_the_results": {"notes": ["Relaxing moves Cd atoms by up to 1.1 Å, so the values are of a face that has rearranged, and may no longer end as it was cut.", "Another cut of this face gives 0.5 J/m², as the mean of its two sides."]}, "run_times": {"this_property": ["The learned potential PET-OMat, first guess at the structure, which DFT may not use (8 atoms): 10 s on 4 vCPUs (AMD EPYC).", "The learned potential PET-OMat, screening and relaxations of candidate slabs, 3 runs (at most 112 atoms): from 59 s (1 face) to 4.1 min (13 faces) on 16 vCPUs, summing to 6.1 min.", "r²SCAN relaxation in a fixed cell (24 atoms, 49 k-points, cell with vacuum, 4 steps): 2.1 min on 16 vCPUs (Intel Xeon).", "r²SCAN single point (24 atoms, 100 k-points, cell with vacuum): 7 s on one H100 GPU.", "r²SCAN single point (8 atoms, 1,200 k-points): 71 s on 4 vCPUs (AMD EPYC 9R45).", "r²SCAN single point with band energies (24 atoms, 100 k-points, bands at 38 k-points, cell with vacuum): 1.9 min on 16 vCPUs (AMD EPYC).", "r²SCAN relaxation in a fixed cell, 4 runs (cell with vacuum): from 76 s (24 atoms, 36 k-points, 7 steps) to 5.0 min (48 atoms, 24 k-points, 7 steps) on 16 vCPUs (AMD EPYC), summing to 12 min.", "r²SCAN single point, 6 runs: from 42 s (8 atoms, 1,024 k-points) to 3.4 min (48 atoms, 48 k-points, cell with vacuum) on 16 vCPUs (AMD EPYC), summing to 12 min.", "r²SCAN single point with band energies, 2 runs (cell with vacuum): 86 s (24 atoms, 64 k-points, bands at 20 k-points) and 4.1 min (48 atoms, 48 k-points, bands at 17 k-points) on 16 vCPUs (AMD EPYC).", "Together these used 11 vCPU-hours and 7 s of an H100.", "These runs were for 5 cuts of its faces together."]}}